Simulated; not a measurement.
{"property": "XPS core-level shifts at a defect", "host": "monoclinic ZrO₂", "formula": "ZrO2", "space_group": "P2_1/c", "defect": "Au on a site of Zr", "symbol": "Au_Zr(-3)", "charge": -3, "series": ["Core-level shifts of the host's atoms around a guest on a site of Zr in monoclinic ZrO₂"], "method": "Every value is calculated by DFT, and not measured, in the plane-wave PAW program VASP 6.6.1. The cell has 144 sites, on a lattice from r²SCAN in our DFT code, with one mean-value k-point, a cutoff of 410 eV and the PAW files Au, O and Zr_sv. The start is the lowest state of this charge in an earlier search of many sites, shapes and spins, in r²SCAN and HSE06. Its relaxation is in the meta-GGA r²SCAN, as a closed shell. That state's bonds, charges and core levels are used to choose at most three atoms, within 5.5 Å of the defect. On that structure, r²SCAN, the screened hybrid HSE06 and the GGA PBEsol give each one's binding energy as the difference of two total energies (ΔSCF), without and with a whole core hole. Its electron leaves the cell, the valence electrons relax, and the atoms and the other core electrons are held. The hole has no spin, and there is no spin–orbit coupling. Such an energy holds a constant of the PAW file, so only its shift is given, from a reference in the same supercell. Our own code aligns each cell with the perfect one by its far atoms' core levels, and takes out the potential of a charged defect's images, as Kumagai and Oba's point charges (Phys. Rev. B 89, 195205) in the crystal's calculated static permittivity. Bader charges are from critic2, with the smooth valence density summed in the whole density's basins, so they can differ from all-electron ones. The warm-ups start from neutral atoms' density, which in a charged cell draws a harmless warning from VASP's mixer (BRMIX).", "definitions": "A positive shift is to a higher binding energy. It's that between two peaks of one sample, with one Fermi level, in the limit of few defects. A defect that moves the Fermi level also moves all the peaks together, which isn't counted. A charged defect's own potential is counted, with no screening by free carriers or by a nearby defect of the other sign. The initial-state part is from the Kohn–Sham core level in the ground state, and the screening part is the rest, which is negative where the electrons screen the hole better than at the reference. The final state is the one that an SCF with a closed shell reached, and there are no satellites, widths or intensities. Few atoms lie beside a dilute defect, so a shift doesn't show that its peak could be seen. A small v is a vacancy.", "lab_check": "This method missed its lab check, whose mark was a mean miss of 25%. On 36 shifts of a host's atom with one or two known bonds changed, r²SCAN's mean miss was 0.63 eV, or 56% of the measured shifts' mean size (59% in HSE06 and 52% in PBEsol). Of the 34 that were measured at 0.3 eV or more, it gave 33 the right sign and 1 almost no shift, but it gave the smaller shift of Si–H in silicon the wrong sign. All are lines of O, C, Si, Ge or As, so no metal's line was checked, and none was measured at a lone defect in a bulk crystal. They are of the same bond at a surface, at an interface or in a film, where its strain, screening and charge differ. Our shift was too large in 13 of the 14 where our defect was charged (mostly O–H), and too small in 15 of the 22 where it was neutral. On 6 shifts between two forms of a guest, mostly in heavily doped or implanted samples, r²SCAN's mean miss was 2.55 eV (89%), with every sign right. Most of that miss is from two shifts in SiO₂ between forms of opposite charge, which it made about 2.5 times too large.", "known_error": "In our tests in r²SCAN, a cell about twice as large moved 35 shifts at 16 charged defects by a mean 0.02 eV (1.5% of their mean size) and at most 0.08, and 12 shifts at 6 neutral ones by a mean 0.04 eV (6%) and at most 0.15, at a deep defect in silicon. A cutoff of 600 eV with harder PAW files for the light elements moved 20 shifts by a mean 0.01 eV (0.7%). Like atoms' core levels in the perfect cells differ by up to 0.04 eV, and mostly by under 0.01, so a shift of under 0.1 eV means little. Searching 47 defects again, with three times the random moves, found a state that was over 0.1 eV lower at 5 of their 154 stable charges (3%), all in oxides.", "notes": ["Au's own line isn't given, as this defect is the reference for Au's other forms in this crystal."], "lines": [{"line": "O 1s", "atom": "O3", "which": "the O whose bonds the defect changes most, or one of several such, which is on or near a site of its own, 2.0 Å from the nearest part of the defect", "neighbours_in_r²SCAN": "2 Zr at 2.00 to 2.22 Å, 1 Au at 2.01 Å and 1 O at 2.45 Å", "Bader_charge_in_r²SCAN_e": -1.14, "against": "the line of O on the same kind of site in the perfect crystal", "shift_eV": {"r²SCAN": -0.47, "HSE06": -0.49, "PBEsol": -0.39}, "shift_from_the_mean_line_of_all_its_sites_eV": {"r²SCAN": -0.69, "HSE06": -0.74, "PBEsol": -0.62}, "agreement_between_methods": "The three methods agree on the sign. They span 0.10 eV, or 22% of their mean size.", "parts_in_r²SCAN_eV": {"initial_state": -0.25, "screening": -0.22}, "alignment_and_images_included_in_r²SCAN_eV": -0.48, "reference_sites_in_r²SCAN": [{"share": 0.5, "neighbours": "4 Zr at 2.15 to 2.27 Å", "Bader_charge_e": -1.36, "shift_from_the_mean_eV": 0.22}, {"is_this_atom's": true, "share": 0.5, "neighbours": "3 Zr at 2.05 to 2.16 Å", "Bader_charge_e": -1.3, "shift_from_the_mean_eV": -0.22}]}, {"line": "Zr 3d", "atom": "Zr9", "which": "the Zr whose bonds the defect changes most, or one of several such, which is on or near a site of its own, 2.8 Å from the nearest part of the defect", "neighbours_in_r²SCAN": "7 O at 1.97 to 2.39 Å and 1 Au at 2.84 Å", "Bader_charge_in_r²SCAN_e": 2.61, "against": "the line of Zr in the perfect crystal", "shift_eV": {"r²SCAN": -0.67, "HSE06": -0.68, "PBEsol": -0.66}, "agreement_between_methods": "The three methods agree on the sign. They span 0.02 eV, or 3% of their mean size.", "parts_in_r²SCAN_eV": {"initial_state": -0.53, "screening": -0.14}, "alignment_and_images_included_in_r²SCAN_eV": -0.47, "reference_sites_in_r²SCAN": [{"neighbours": "7 O at 2.05 to 2.27 Å", "Bader_charge_e": 2.66}]}, {"line": "O 1s", "atom": "O5", "which": "of the O at and around the defect, the one with the largest initial-state shift, which is on or near a site of its own, 2.4 Å from the nearest part of the defect", "neighbours_in_r²SCAN": "3 Zr at 2.05 to 2.16 Å", "Bader_charge_in_r²SCAN_e": -1.31, "against": "the line of O on the same kind of site in the perfect crystal", "shift_eV": {"r²SCAN": -1.2, "HSE06": -1.28, "PBEsol": -1.17}, "shift_from_the_mean_line_of_all_its_sites_eV": {"r²SCAN": -0.97, "HSE06": -1.03, "PBEsol": -0.95}, "agreement_between_methods": "The three methods agree on the sign. They span 0.11 eV, or 9% of their mean size.", "parts_in_r²SCAN_eV": {"initial_state": -1.14, "screening": -0.06}, "alignment_and_images_included_in_r²SCAN_eV": -0.48, "reference_sites_in_r²SCAN": [{"is_this_atom's": true, "share": 0.5, "neighbours": "4 Zr at 2.15 to 2.27 Å", "Bader_charge_e": -1.36, "shift_from_the_mean_eV": 0.22}, {"share": 0.5, "neighbours": "3 Zr at 2.05 to 2.16 Å", "Bader_charge_e": -1.3, "shift_from_the_mean_eV": -0.22}]}], "structure_in_r²SCAN": {"shape": "One Au lies between the sites, with 2 O at 1.99 to 2.01 Å and 1 Zr at 2.84 Å. A 7-fold site of Zr is empty, 1.21 Å from the Au.", "largest_force_eV_per_Å": 0.03, "triplet_above_the_closed_shell_at_this_structure_and_k_point_eV": 3.42, "nearest_and_most_shifted_atoms": {"columns": "atom, x, y and z (Å from the defect's middle), Bader charge (e), and initial-state shift (eV; O 1s and Zr 3d) from its own site in the perfect crystal, or for one of the defect's own atoms from its reference", "rows": ["Au1 -0.581 0.081 0.156 +0.40 –", "O2 -0.496 -1.872 0.552 -1.17 -0.16", "O3 -0.930 1.772 -0.871 -1.14 -0.25", "O4 1.304 1.532 1.386 -1.30 -0.95", "O5 2.321 -1.302 -1.288 -1.31 -1.14", "O6 -0.196 -0.742 -2.363 -1.23 -0.97", "O7 1.840 1.608 -1.451 -1.28 -0.98", "O8 1.845 -1.254 1.648 -1.31 -1.03", "Zr9 -1.798 0.409 -2.388 +2.61 -0.53", "O10 -1.598 1.943 2.234 -1.31 -0.37", "O11 -3.014 -1.237 -1.156 -1.37 -0.43", "Zr12 -2.331 2.605 0.292 +2.61 -0.56", "O13 -1.047 -0.751 3.199 -1.31 -0.37", "Zr14 -2.331 -2.721 0.279 +2.63 -0.40", "Zr15 2.733 -2.598 0.244 +2.66 -0.58", "O16 -3.426 -1.138 1.496 -1.37 -0.32", "Zr17 2.779 2.477 0.255 +2.65 -0.62", "Zr18 1.031 -2.211 -2.770 +2.62 -0.79", "Zr19 3.195 0.334 -2.334 +2.66 -0.67"]}, "primitive_cell_Å": ["5.1534 0.0000 -0.0098", "0.0000 5.2249 0.0000", "-0.8617 0.0000 5.2606"], "supercell_matrix": [[-1, -2, -1], [1, -2, 1], [-2, 1, 1]], "nearest_image_Å": 12.5}, "run_times": ["r²SCAN relaxation in VASP, with core levels and a triplet's single point (144 atoms): 726 s on 16 vCPUs (AMD EPYC).", "r²SCAN relaxation of the perfect cell in VASP, with core levels and Bader charges (144 atoms): 405 s on 16 vCPUs (AMD EPYC).", "r²SCAN single point in VASP, and its Bader charges in critic2, 2 runs (144 atoms): 312 to 337 s each on 16 vCPUs (AMD EPYC).", "r²SCAN single points without a core hole and with each, in VASP, from a semilocal warm-up, 3 runs (144 atoms): 577 to 1,397 s each on 16 vCPUs (AMD EPYC).", "HSE06 single point without a core hole, in VASP, from a semilocal warm-up, 2 runs (144 atoms): 1,351 to 1,365 s each on 16 vCPUs (AMD EPYC).", "HSE06 single point with a core hole, in VASP, from a semilocal warm-up, 6 runs (144 atoms): 1,120 to 1,271 s each on 16 vCPUs (AMD EPYC, Intel Xeon).", "PBEsol single points without a core hole and with each, in VASP, from a semilocal warm-up, 3 runs (144 atoms): 239 to 523 s each on 16 vCPUs (AMD EPYC, Intel Xeon).", "PBEsol single point without a core hole, in VASP, from a semilocal warm-up (144 atoms): 140 s on 16 vCPUs (AMD EPYC)."]}